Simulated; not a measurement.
{"formula": "Y2Au3Si", "space_group": "Pmm2", "property": "Bader charges", "method": {"name": "r²SCAN, with Bader's analysis of the density", "program": "our DFT code", "known_error": "In our tests on over 100 crystals, our DFT code's and VASP's mean charges of an element differed by 0.01 e in the median, and by about 0.3 e at most, in perchlorates, where our DFT code's match a calculation with all the electrons."}, "notes": ["Sites are numbered by element in the order of the structure's list, and are given only where an element's atoms differ by 0.05 e or more.", "A Bader charge is not an oxidation state: in a salt it's usually smaller, and in an alloy it also counts how the atoms share the space.", "Our own script averages the atoms' charges, and gives any maximum of the density on a bond between two like atoms of a non-metal or metalloid to those atoms.", "Electrons between the atoms, as in an electride, count as an atom's unless the density has a maximum there.", "The values leave out spin–orbit coupling."], "values": {"mean_charges_e": {"Y": 1.83, "Au": -1.17, "Si": -0.14}, "charges_of_unlike_sites_e": {"Au1": -1.03, "Au2": -1.33, "Au3": -1.16}, "mean_basin_volumes_Å3": {"Y": 15.0, "Au": 25.5, "Si": 18.9}}, "structure": {"cell": {"a": 3.575, "b": 4.391, "c": 7.994}, "sites": [["Y", "1a", 0, 0, 0], ["Y", "1b", 0, 0.5, 0.4966], ["Au", "1c", 0.5, 0, 0.34], ["Au", "1c", 0.5, 0, 0.6824], ["Au", "1d", 0.5, 0.5, 0.138], ["Si", "1d", 0.5, 0.5, 0.8255]], "relaxed_in": "r²SCAN", "starting_structure": "a calculated one from the Alexandria database"}, "ground_state": {"method": "r²SCAN", "program": "our DFT code", "energy_above_hull_meV_per_atom": 50, "magnetic_order": "none"}, "run_times": {"this_property": ["Our DFT code, r²SCAN single point with Bader charges (6 atoms, 720 k-points): 31 s on 4 vCPUs (AMD EPYC)."]}}